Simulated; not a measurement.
{"formula": "Rb2Cu2TiS4", "space_group": "P4_2/mcm", "property": "point defect", "of": {"defect": "Er on Cu's site"}, "method": {"name": "HSE06 supercell at one k-point, with the atoms held where r²SCAN left them after a search in PBEsol, and corrected for its size, with the 4f electrons of Er held in the core, as many as Er³⁺ has", "program": "VASP 6.6.1, with our DFT code for the band gap and the permittivities, and pydefect 0.10.1 for the correction", "known_error": "This sort of defect wasn't checked systematically, but donors' levels deeper than 0.1 eV were 0.3 eV from measured ones on average, and anion vacancies' 0.5 eV; any level at which the 4f shell of Er gains or loses an electron is missing, and so is any charge that needs one."}, "notes": ["Charges from +2 to −2 were calculated, in a supercell of 72 atoms whose images lie 11.2 Å apart. There, at one mean-value k-point, away from Γ, VASP relaxed 22 defect structures with PBEsol, and then, with r²SCAN, the best at each charge that the defect held. A relaxation stops, often at its first step in the second functional, once it is predicted to gain under 4 meV more in the first or 8 meV in the second, and that gain is counted. One that runs out of steps may have up to 50 meV left. The size correction (after Kumagai and Oba) uses a static permittivity of 7.1 to 8.1 by axis.", "The 4f electrons of Er are held in the core, so any band edge, level or trapping that they would bring is left out.", "The remaining notes are on the crystal's structure and ground state.", "r²SCAN puts Cu's and Ag's filled d levels too high, so such a compound's gap is typically 0.6 to 1.1 eV too narrow, and can close."], "caution": "Some of these results are doubtful; see the notes after them.", "values": {"host_band_gap_eV": 2.64, "stable_charges": [2, 0], "transition_levels": [{"charges": "+2/0", "above_valence_band_eV": 1.24, "below_conduction_band_eV": 1.4}]}, "structure": {"cell": {"a": 5.591, "c": 13.294}, "sites": [["Rb", "4i", 0.2611, 0.2611, 0], ["Cu", "4e", 0, 0.5, 0.25], ["Ti", "2b", 0, 0, 0.25], ["S", "8o", 0.2387, 0.2387, 0.3454]], "relaxed_in": "r²SCAN", "starting_structure": "a measured one from the Crystallography Open Database"}, "ground_state": {"method": "r²SCAN", "program": "our DFT code", "energy_above_hull_meV_per_atom": 0, "magnetic_order": "none"}, "notes_on_the_results": {"notes": ["VASP then ran HSE06 on three of the defect's structures and on the perfect cell, with the atoms held. Those are the states that were stable in r²SCAN or might become so, and the hybrid hasn't tested any other charge. The valence-band top is the perfect cell's highest level, moved by r²SCAN's step from its k-point to the true top, and the gap of 2.6 eV is HSE06's by our DFT code.", "As the Fermi level rises through the gap, the defect's charge goes from +2 to 0. (+2/0) lies 1.24 eV above the valence-band top and 1.40 eV below the conduction-band bottom. It takes more than one electron at once (negative U), and there the charge +1 lies 0.23 eV higher. No negative state was found to be stable in the gap.", "Counting from the valence-band top, the study from r²SCAN's energies, in the same gap, has (+2/0) at 1.49 eV.", "At a charge of +2, it has 4 S at 2.51 to 2.56 Å and 2 Cu at 3.05 Å, where Cu had 4 S at 2.35 Å and 2 Ti at 2.80 Å (of which 2 Ti are now 3.80 Å away and 2 S are now 4.30 Å away), and lies 2.5 Å off the site. At a charge of 0, with two unpaired electrons and 92% of the atoms' spin on two Ti and one Er, it has 4 S at 2.55 Å and 2 Ti at 2.96 Å, where Cu had 4 S at 2.35 Å and 2 Ti at 2.80 Å.", "Each charge's spin was chosen at a k-point that splits degenerate levels, and in PBEsol unless another came close there, so a higher one may be the true one. At a charge of +2 it has moved so far that it is really an interstitial beside a vacancy. Only the nearest neighbours are listed, so longer bonds may be left out.", "HSE06 often makes so wide a gap too narrow, by a few tenths of an eV or, in the widest, by over 2 eV, so levels may lie further from one edge or both than is given, and one just inside the true gap may be missed."]}, "run_times": {"this_property": ["Our DFT code, r²SCAN single point (18 atoms, 32 k-points): 9 s on 4 vCPUs (AMD EPYC).", "Our DFT code, HSE06 single point with band energies (18 atoms, 32 k-points, bands at 1 k-point): 68 s on 16 vCPUs (Intel Xeon).", "Our DFT code, r²SCAN single point with band energies (18 atoms, 64 k-points, bands at 4 k-points): 28 s on 4 vCPUs (Intel Xeon).", "Our DFT code, r²SCAN DFPT Γ-point phonons, permittivity and Born charges with their ground state (18 atoms, 32 k-points, further k-points of its own for the field's response): 53 s on 16 vCPUs (Intel Xeon).", "pydefect, finite-size charge corrections, 20 runs: 2 to 3 s each on 4 vCPUs (AMD EPYC), summing to 49 s.", "Its runs, timed or not, include those on the perfect crystal, and the semilocal search for the defect's structures."]}}